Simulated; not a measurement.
{"formula": "C16H19BrN2O2", "space_group": "P2_1", "property": "Bader charges", "method": {"name": "r²SCAN+rVV10, with Bader's analysis of the density", "program": "our DFT code", "known_error": "In our tests on over 100 crystals, our DFT code's and VASP's mean charges of an element differed by 0.01 e in the median, and by about 0.3 e at most, in perchlorates, where our DFT code's match a calculation with all the electrons."}, "notes": ["Sites are numbered by element in the order of the structure's list, and are given only where an element's atoms differ by 0.05 e or more.", "A Bader charge is not an oxidation state: in a salt it's usually smaller, and in an alloy it also counts how the atoms share the space.", "Our own script averages the atoms' charges, and gives any maximum of the density on a bond between two like atoms of a non-metal or metalloid to those atoms.", "The remaining notes are on the crystal's structure and ground state.", "In a crystal of molecules, the gap in r²SCAN+rVV10 was typically 35 to 45% narrower than by G₀W₀ in our tests."], "structure": {"cell": {"a": 5.931, "b": 8.648, "c": 14.135, "beta": 99.05}, "sites": [["C", "2a", 0.0143, 0, 0.0405], ["C", "2a", -0.0125, 0.9111, 0.5047], ["C", "2a", 0.0359, 0.5624, 0.2939], ["C", "2a", 0.0133, 0.5894, 0.8805], ["C", "2a", 0.0015, 0.213, 0.7619], ["C", "2a", 0.1597, 0.4983, 0.0383], ["C", "2a", 0.2118, 0.6734, 0.878], ["C", "2a", 0.1962, 0.9474, 0.5784], ["C", "2a", 0.2394, 0.2714, 0.7487], ["C", "2a", 0.3024, 0.8, 0.6248], ["C", "2a", 0.36, 0.5834, 0.0386], ["C", "2a", 0.384, 0.6688, 0.9569], ["C", "2a", 0.3739, 0.0476, 0.5371], ["C", "2a", 0.421, 0.2548, 0.8373], ["C", "2a", 0.4303, 0.1827, 0.605], ["C", "2a", 0.4576, 0.0888, 0.8744], ["H", "2a", -0.0143, 0.1952, 0.8369], ["H", "2a", 0.0436, 0.8411, 0.4485], ["H", "2a", 0.092, 0.5168, 0.527], ["H", "2a", 0.1381, 0.3471, 0.4622], ["H", "2a", 0.1341, 0.7913, 0.2697], ["H", "2a", 0.1689, 0.9334, 0.0398], ["H", "2a", 0.1387, 0.4307, 0.1012], ["H", "2a", 0.1757, 0.7357, 0.6573], ["H", "2a", 0.2319, 0.7415, 0.8157], ["H", "2a", 0.2355, 0.3916, 0.7242], ["H", "2a", 0.3059, 0.0917, 0.4657], ["H", "2a", 0.2975, 0.0427, 0.8926], ["H", "2a", 0.3594, 0.7288, 0.5694], ["H", "2a", 0.3707, 0.33, 0.8927], ["H", "2a", 0.4498, 0.8275, 0.6786], ["H", "2a", 0.4183, 0.8002, 0.1797], ["H", "2a", 0.4724, 0.4825, 0.4692], ["H", "2a", 0.5394, 0.7341, 0.9544], ["H", "2a", 0.4913, 0.5157, 0.1817], ["O", "2a", 0.192, 0.4695, 0.2933], ["O", "2a", 0.4266, 0.7846, 0.3979], ["N", "2a", 0.135, 0.051, 0.6539], ["N", "2a", 0.2893, 0.1731, 0.6703], ["Br", "2a", 0.2237, 0.0991, 0.2268]], "relaxed_in": "r²SCAN+rVV10", "starting_structure": "a measured one from the Crystallography Open Database"}, "values": {"mean_charges_e": {"C": 0.22, "H": 0.05, "O": -1.25, "N": -0.91, "Br": -0.08}, "charges_of_unlike_sites_e": {"C1": -0.01, "C2": -0.02, "C3": 1.54, "C4": -0.13, "C5": -0.05, "C6": -0.06, "C7": 0.0, "C8": 0.38, "C9": 0.37, "C10": -0.04, "C11": -0.01, "C12": -0.05, "C13": -0.02, "C14": 0.02, "C15": 1.54, "C16": 0.01, "H1": 0.05, "H2": 0.05, "H3": 0.02, "H4": 0.03, "H5": 0.1, "H6": 0.07, "H7": 0.08, "H8": 0.01, "H9": 0.08, "H10": 0.05, "H11": 0.05, "H12": 0.01, "H13": 0.04, "H14": 0.02, "H15": 0.05, "H16": 0.03, "H17": 0.09, "H18": 0.06, "H19": 0.05}, "mean_basin_volumes_Å3": {"C": 8.9, "H": 6.5, "O": 18.0, "N": 9.9, "Br": 35.9}}, "ground_state": {"method": "r²SCAN+rVV10", "program": "our DFT code", "energy_above_hull_meV_per_atom": 199, "magnetic_order": "none"}, "notes_on_the_results": {"notes": ["The remaining notes are on the crystal's structure and ground state.", "Its volume ends 7% smaller than in the measured structure from which it began. The calculation leaves out thermal and zero-point expansion."]}, "run_times": {"this_property": ["Our DFT code, r²SCAN+rVV10 single point with Bader charges (80 atoms, 60 k-points): 73 s on 16 vCPUs (Intel Xeon)."]}}